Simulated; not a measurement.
{"material": "amorphous Hf₉₄Nb₆ oxide", "nominal_atomic_percent": {"Hf": 31.02, "Nb": 1.98, "O": 67.0}, "how_its_cells_were_made": "The learned potential PET-MAD-S 1.6 cooled 6 melts of about 100 atoms (starting temperature 4200 to 4500 K) at 92 to 99 K/ps, with its pressure corrected to DFT's, to 45% of their starting temperature, and then to 300 K in a few ps. VASP, in r²SCAN+rVV10 without spin, then relaxed each glass's atoms and volume at 0 K. Springs kept the hot anions from pairing. So fast a quench leaves more disorder than a real glass has, and the composition may really crystallise or unmix.", "cells": 6, "density": {"method": "The volume that VASP's r²SCAN+rVV10 gave after the learned potential's quench.", "known_error": "It was 4% from the measured density (root mean square) in 45 oxide glasses and dense films.", "g_per_cm3": 9.28}, "thermal_conductivity": {"method": "Calculated by the harmonic theory of Allen and Feldman, in r²SCAN+rVV10 without spin, by our plane-wave PAW DFT code. That relaxed each cell's atoms again at its volume, to 0.003 eV/Å, and found its force constants by perturbation theory, at 500 eV and Γ. They were interpolated to 4×4×4 wavevectors, with the long-ranged forces of the Born charges. A mode's diffusivity sums its couplings to the others by the heat flux, and we gave that sum's delta function a Gaussian's standard deviation of 1.1 to 1.2 meV, which is four spacings of the lower half of the modes. The modes have Bose–Einstein statistics, and the structure is frozen at every temperature. Anharmonicity, the long free paths of sound waves, any electrons' heat and a film's interfaces are left out.", "known_error": "It usually reads low, and it failed its check on films. For about 55 bulk oxide glasses at room temperature, it gave a median 0.8 of the measured value, and 0.65 to 1.1 for eight in ten. About a quarter of those were measured as diffusivities, which we multiplied by our own heat capacities. For 19 oxide and nitride films the median was 0.8 too, but that range was 0.5 to 1.6, and it predicted the changes between one laboratory's films no better than assuming none. In–Zn and In–Ga–Zn oxides read 0.45 to 0.75, and no oxide of Hf or Zr could be checked. Other temperatures are nearly unchecked, and the cold values can be much lower still, as Si₃N₄'s was at 100 K.", "numerical_tests": "In tests on three to fourteen oxide cells each, other k-points, a higher cutoff or HSE06 moved the value at 300 K by under 2%. Twice the atoms moved Al₂O₃'s by 2%, and SiO₂'s by −1 ± 8%. VASP's force constants, with our own sum, agreed within 3% in two cells.", "cautions": ["Some of these results are doubtful; see the notes after them."], "at_300_k_w_per_m_k": 0.879, "its_standard_error_over_the_cells": 0.02, "by_cell_at_300_k_w_per_m_k": {"1": 0.942, "2": 0.825, "3": 0.888, "4": 0.826, "5": 0.906, "6": 0.888}, "thermal_diffusivity_at_300_k_mm2_per_s": 0.341, "by_temperature_w_per_m_k": {"100 K": 0.422, "150 K": 0.588, "200 K": 0.717, "250 K": 0.811, "300 K": 0.879, "400 K": 0.965, "500 K": 1.01, "600 K": 1.04}, "notes_on_the_results": {"cautions": ["In cell 4, some interpolated modes away from Γ are imaginary, and are left out."]}}, "minimum_thermal_conductivity": {"method": "Cahill and Pohl's formula, for comparison, with the speeds of sound from Voigt's averages of VASP's r²SCAN+rVV10 elastic constants. For those a learned potential proposed how the ions follow a strain.", "known_error": "For about 75 oxides and nitrides, the value at 300 K was a median 1.0 times the measured one, and 0.7 to 1.6 for eight in ten. Such cells' Young's moduli average about a fifth under the measured ones, so the speeds are probably a tenth low.", "longitudinal_and_transverse_speeds_km_per_s": [4.96, 2.54], "at_300_k_w_per_m_k": 0.95, "at_high_temperature_w_per_m_k": 1.1}, "thermodynamics": {"method": "Our harmonic sums over the same r²SCAN+rVV10 modes of our DFT code, at constant volume.", "known_error": "They weren't checked against measurements. They leave out anharmonicity, expansion, the glass transition and the configurational entropy.", "heat_capacity_j_per_g_k": {"100 K": 0.116, "150 K": 0.173, "200 K": 0.218, "250 K": 0.252, "300 K": 0.277, "400 K": 0.309, "500 K": 0.328, "600 K": 0.339}, "vibrational_entropy_at_300_k_j_per_k_and_mole_of_atoms": 20.1, "zero_point_energy_mev_per_atom": 68.1}, "vibrations": {"method": "Our sums over the same harmonic r²SCAN+rVV10 modes and Allen–Feldman diffusivities of our DFT code, with the cells pooled. A participation ratio is 1 where all atoms share a mode's energy equally.", "known_error": "They weren't checked against measurements. In four cells of various glasses, VASP's wavenumbers agreed within about 5 cm⁻¹ (root mean square). So small a cell describes the lowest band poorly, and overstates a localised mode's participation ratio.", "columns": ["per cent of the modes", "their mean diffusivity in mm²/s", "per cent of the conductivity at 300 K", "their mean participation ratio at Γ", "per cent of the infrared intensity at Γ, by the Born charges of every cell"], "by_wavenumber_per_cm": {"0 to 50": [1.6, 0.828, 5.2, 0.16, 0.1], "50 to 100": [8.1, 0.466, 14.5, 0.24, 0.7], "100 to 150": [10.2, 0.395, 15.2, 0.26, 1.4], "150 to 200": [9.0, 0.344, 11.4, 0.32, 3.4], "200 to 250": [8.2, 0.257, 7.4, 0.36, 6.9], "250 to 300": [6.9, 0.264, 6.1, 0.35, 13.1], "300 to 350": [6.6, 0.315, 6.6, 0.35, 14.9], "350 to 400": [6.6, 0.325, 6.4, 0.35, 12.4], "400 to 450": [6.8, 0.335, 6.3, 0.34, 12.9], "450 to 500": [6.9, 0.32, 5.7, 0.34, 9.9], "500 to 550": [7.0, 0.292, 4.8, 0.31, 7.6], "550 to 600": [5.7, 0.299, 3.6, 0.29, 5.4], "600 to 650": [4.5, 0.303, 2.6, 0.28, 3.9], "650 to 700": [3.3, 0.304, 1.7, 0.27, 2.5], "700 to 750": [3.6, 0.28, 1.6, 0.26, 1.5], "750 to 800": [2.9, 0.179, 0.7, 0.19, 1.6], "800 to 850": [1.7, 0.101, 0.2, 0.09, 1.1], "850 to 900": [0.4, 0.088, 0.0, 0.04, 0.6], "900 to 950": [0.1, 0.015, 0.0, 0.03, 0.1]}}, "dielectric_response": {"method": "Perturbation theory in r²SCAN+rVV10 by our DFT code, on a shifted 2×2×2 mesh, with the ions' part from the harmonic modes at Γ. One soft mode can dominate that part in a cell, so these are medians over every cell.", "known_error": "These weren't themselves checked against measurements. In 356 oxide cells both constants were a median 2% above those of a method in VASP, whose static constant erred by about 25% against measured oxides. That one was 1.6 to 1.8 times too high for five of nine films with much La or Zr, and only 0.4 to 0.6 of the four highest measured constants, those of Nb₂O₅, SrTa₂O₆, LaLuO₃ and a bismuth borate.", "electronic_dielectric_constant": 4.55, "static_dielectric_constant": 20.3, "mean_born_charges_e": {"Hf": 5.08, "Nb": 5.62, "O": -2.52}}, "run_times": ["r²SCAN+rVV10 relaxation, perturbation theory with a field and Allen–Feldman sums in our DFT code, 6 runs (100 atoms): 767 to 829 s each on 16 vCPUs (AMD EPYC)."]}